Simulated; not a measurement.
{"material": "amorphous SiO₂/largely crystalline HfO₂ with an oxide layer of 50% Gd and 50% Ge", "family": "dipole layers between amorphous silica and largely crystalline hafnia", "design": {"dopant": "Ge", "codopant": "Gd", "share": 50}, "added_cations_1e14_per_cm2": {"Gd": 3.63, "Ge": 3.63}, "method": "Learned potentials made this structure. NEP89 quenched the two films, and PET-MAD relaxed them, and then, with every mass set to 25 u, melted the middle of the stack at 5000 K, held it at 3200 K for 4.5 ps, cooled it to 1400 K in 9 ps and then to 100 K, and relaxed it. r²SCAN in VASP at 420 eV (PAW, Γ point, dipole correction) then relaxed it for up to 12 steps, towards 0.12 eV/Å. Atoms tagged 0 stayed where the potentials put them, and those tagged 2 moved as one body. A threshold shift is the vacuum step of a blank, which is the same stack with a layer of HfO₂, less this stack's. The learned potential is poor for open 4f shells, so it melted Y in place of Gd, and only the DFT relaxation tells the two apart. There Gd is trivalent, with its 4f electrons held in the core, so their levels are left out of the gap. Our DFT code has no PAW file of Eu, Gd or Yb with 4f in the core, so VASP calculated these cells. The undoped ones are our DFT code's.", "check_against_measurements": "This method missed its check: for six elements, differences between mean shifts were 0.32 V off, where 0.25 was allowed and predicting no change gives 0.44. That supports a large change's direction, and not its size. The other quantities are unchecked. Measured with Gd alone, in other stacks: about −0.35 V from a cap of unknown dose, though +0.11 V without the gate's silicon overlayer (Caraveo-Frescas et al., Applied Physics Letters, 2012). No measured shift was compared for Ge.", "limits": "There is no silicon channel, gate metal or fixed charge, and the layer was put at the interface by hand. The potentials have no explicit long-range electrostatics. PET-MAD's energies favour large dipoles more than r²SCAN's do, so it probably exaggerates differences between layers. The slab's free faces can set its gap. The melt's height is fixed by an assumed volume for each oxide, which the added thickness mostly repeats.", "note": "This is one small glass. Its step scatters from glass to glass by 0.6 to 1.2 V, depending on the layer, so only the mean of many is a prediction. A state's shares are of its weight inside VASP's PAW spheres, and another division would give other shares.", "zero_of_the_shifts": "The blank only adds HfO₂ to HfO₂, which should shift nothing, yet its vacuum step lies 0.26 ± 0.05 V from that of the stack with no layer, for an unknown cause. So the zero of these shifts is unsure by about that much, and those from the blank were mostly more negative than the measured ones.", "threshold_shift_of_all_cells_V": {"mean": -0.28, "standard_error": 0.069, "cells": 125, "mean_from_the_stack_with_no_layer": -0.024}, "r2SCAN": {"vacuum_step_hafnia_less_silica_eV": -1.013, "slab_gap_eV": 4.202, "highest_filled_state_shares": {"Si": 0.0, "O": 0.91, "Hf": 0.08, "Gd": 0.01, "Ge": 0.0}, "lowest_empty_state_shares": {"Si": 0.01, "O": 0.39, "Hf": 0.25, "Gd": 0.04, "Ge": 0.3}, "threshold_shift_V": -0.513, "largest_force_left_eV_per_angstrom": 0.15, "dopants": {"Gd": {"effective_coordination_number": 5.07, "oxygen_bond_angstrom": 2.26, "share_of_its_oxygens_on_Si": 0.56, "share_of_its_oxygens_on_Hf": 0.33}, "Ge": {"effective_coordination_number": 4.02, "oxygen_bond_angstrom": 1.772, "share_of_its_oxygens_on_Si": 0.21, "share_of_its_oxygens_on_Hf": 0.5}}, "Si_O_Si_bridges": 42, "oxygens_on_one_Si": 11, "O_O_bonds": 0}, "structure_from_the_learned_potentials": {"cell_angstrom": [10.5, 10.5, 29.0], "elements": "Si Si O O Si O Si O Si Si O O O O O O Si O O Si O O Si O O O O O Si O O O O Si O O Si Si O O Si O Si Si O O Si Si O O O O O O Si O O O O O O O Si O O Si O Si Si O O Si O O O Hf Hf O Hf Hf O Hf Hf O O O O O O Hf O O O O O O O O O Hf Hf O O O Hf Hf O O O Hf O O O O Hf O Hf O O Hf Hf O Hf Hf Hf Hf O O O O O Hf O Hf O O O O O Hf O O O Hf O Gd Ge Gd Ge Gd O O Ge O O Ge O O O O O Gd O O O O", "tags": "1010111100011110001000011011000000011001111000111010100111000110000100011122122211121221221112212221211211121222212111221211212111222211212111221111111111111111111111", "positions_angstrom": [[1.253, 2.169, 13.403], [3.743, 7.962, 6.073], [3.401, 10.152, 15.85], [6.683, 7.696, 7.968], [0.601, 8.062, 13.192], [1.225, 8.075, 9.389], [7.679, 9.253, 11.243], [2.695, 5.644, 9.149], [7.82, 4.75, 7.126], [2.595, 2.684, 7.403], [5.491, 1.182, 6.24], [3.338, 9.123, 10.685], [3.02, 5.156, 12.282], [4.641, 0.334, 12.98], [6.368, 9.88, 10.387], [7.615, 5.301, 8.645], [2.109, 6.927, 8.383], [10.08, 1.79, 8.239], [6.238, 6.784, 10.357], [6.416, 6.373, 8.853], [4.412, 10.348, 8.202], [3.906, 3.559, 7.722], [4.159, 0.345, 6.665], [8.898, 8.549, 10.409], [6.969, 8.065, 12.234], [9.396, 4.462, 6.963], [8.163, 5.531, 11.913], [4.424, 1.221, 10.56], [6.806, 7.455, 6.356], [1.114, 6.364, 7.251], [6.284, 1.548, 8.736], [2.072, 2.208, 8.839], [2.573, 7.153, 5.221], [4.028, 4.717, 8.843], [5.128, 5.672, 8.19], [0.084, 2.745, 10.573], [9.911, 7.702, 9.44], [6.64, 1.864, 7.171], [7.368, 5.939, 6.101], [4.67, 3.034, 12.533], [1.784, 9.349, 10.515], [1.731, 7.92, 14.396], [9.347, 10.448, 13.527], [9.496, 8.738, 6.428], [3.752, 9.564, 5.773], [1.523, 3.654, 6.729], [4.052, 1.566, 12.139], [0.654, 1.739, 9.492], [4.574, 4.274, 10.291], [0.493, 5.216, 5.033], [0.315, 6.54, 12.771], [6.892, 3.44, 6.894], [2.414, 1.684, 12.342], [9.544, 8.254, 7.99], [1.056, 6.641, 5.659], [10.091, 6.192, 9.778], [1.087, 8.922, 11.904], [1.016, 0.16, 9.948], [3.296, 7.754, 7.638], [2.926, 1.389, 6.512], [8.011, 1.134, 6.773], [9.882, 8.937, 13.776], [4.429, 4.536, 11.915], [10.473, 7.84, 5.476], [5.292, 7.533, 5.741], [9.605, 1.288, 6.745], [10.063, 10.273, 6.363], [5.338, 0.446, 9.483], [0.107, 3.94, 6.025], [7.954, 8.522, 5.886], [10.096, 2.412, 5.637], [6.855, 6.375, 11.821], [3.151, 2.366, 19.998], [2.84, 0.455, 18.377], [1.85, 3.973, 22.15], [8.57, 0.472, 23.532], [6.92, 2.356, 18.561], [4.569, 7.478, 21.956], [3.323, 0.474, 23.541], [5.984, 2.224, 22.431], [6.158, 9.677, 16.482], [1.654, 9.191, 18.544], [1.632, 2.096, 18.647], [9.821, 3.976, 21.945], [0.4, 0.405, 18.306], [9.82, 0.475, 21.949], [4.619, 2.228, 23.908], [3.196, 8.942, 19.798], [4.569, 0.478, 21.953], [0.737, 5.724, 22.431], [7.095, 2.204, 16.532], [5.662, 5.704, 20.39], [8.403, 2.111, 19.97], [9.818, 7.476, 21.946], [1.85, 7.476, 22.151], [8.243, 0.361, 17.918], [9.868, 2.227, 23.906], [7.428, 9.225, 23.955], [7.427, 5.72, 23.96], [6.967, 9.106, 18.348], [5.984, 9.224, 22.433], [7.982, 5.427, 16.398], [2.817, 3.313, 17.535], [2.177, 2.225, 23.967], [9.639, 7.44, 19.77], [9.516, 0.422, 19.816], [0.447, 2.242, 20.297], [2.178, 9.225, 23.966], [8.423, 9.256, 19.942], [3.322, 7.475, 23.543], [7.099, 0.474, 22.14], [4.569, 3.982, 21.956], [1.849, 0.475, 22.153], [0.496, 9.234, 20.278], [0.736, 2.224, 22.435], [5.665, 2.202, 20.289], [7.192, 5.768, 18.155], [3.33, 5.724, 19.307], [9.868, 9.221, 23.906], [8.573, 7.471, 23.532], [9.653, 4.057, 19.891], [7.426, 2.222, 23.954], [4.257, 0.499, 19.843], [4.503, 7.353, 19.824], [0.736, 9.224, 22.434], [9.525, 4.179, 16.555], [7.1, 3.974, 22.141], [0.623, 3.652, 13.145], [5.711, 9.299, 20.103], [0.382, 3.934, 18.231], [7.096, 7.472, 22.148], [3.322, 3.974, 23.542], [9.868, 5.722, 23.903], [8.572, 3.972, 23.53], [0.376, 5.693, 20.353], [0.502, 5.283, 15.896], [4.619, 5.725, 23.917], [8.348, 3.877, 18.281], [2.176, 5.725, 23.962], [4.413, 4.047, 19.841], [0.565, 7.468, 18.345], [8.411, 5.765, 19.83], [4.621, 9.227, 23.912], [5.982, 5.722, 22.439], [4.344, 7.933, 14.291], [1.905, 5.685, 17.54], [3.176, 8.454, 15.421], [10.09, 4.74, 11.394], [4.917, 0.397, 16.432], [4.702, 8.839, 12.393], [5.769, 4.066, 18.36], [4.664, 2.009, 15.767], [3.296, 3.09, 15.831], [5.568, 5.623, 12.467], [8.356, 10.376, 12.201], [8.439, 1.159, 16.265], [5.731, 7.348, 18.25], [9.79, 2.254, 16.122], [2.001, 2.346, 14.87], [2.708, 7.84, 17.013], [3.318, 4.808, 15.526], [1.792, 5.382, 14.01], [0.061, 1.025, 13.402], [8.395, 0.229, 14.81], [8.252, 7.599, 18.106], [5.4, 0.815, 18.199]]}, "structure_after_r2SCAN": {"cell_angstrom": [10.5, 10.5, 29.0], "elements": "Si Si O O Si O Si O Si Si O O O O O O Si O O Si O O Si O O O O O Si O O O O Si O O Si Si O O Si O Si Si O O Si Si O O O O O O Si O O O O O O O Si O O Si O Si Si O O Si O O O Hf Hf O Hf Hf O Hf Hf O O O O O O Hf O O O O O O O O O Hf Hf O O O Hf Hf O O O Hf O O O O Hf O Hf O O Hf Hf O Hf Hf Hf Hf O O O O O Hf O Hf O O O O O Hf O O O Hf O Gd Ge Gd Ge Gd O O Ge O O Ge O O O O O Gd O O O O", "tags": "1010111100011110001000011011000000011001111000111010100111000110000100011122122211121221221112212221211211121222212111221211212111222211212111221111111111111111111111", "positions_angstrom": [[1.079, 2.114, 13.388], [3.743, 7.962, 6.073], [3.198, 10.081, 15.604], [6.683, 7.696, 7.968], [0.459, 8.019, 13.057], [1.207, 8.034, 9.384], [7.612, 9.197, 11.144], [2.698, 5.642, 9.14], [7.82, 4.75, 7.126], [2.595, 2.684, 7.403], [5.491, 1.182, 6.24], [3.327, 9.067, 10.655], [2.934, 5.046, 12.272], [4.614, 0.299, 13.033], [6.322, 9.821, 10.292], [7.615, 5.301, 8.645], [2.109, 6.927, 8.383], [10.08, 1.79, 8.239], [6.202, 6.765, 10.354], [6.416, 6.373, 8.853], [4.412, 10.348, 8.202], [3.906, 3.559, 7.722], [4.159, 0.345, 6.665], [8.842, 8.437, 10.381], [6.921, 8.052, 12.206], [9.396, 4.462, 6.963], [8.055, 5.478, 11.922], [4.399, 1.173, 10.603], [6.806, 7.455, 6.356], [1.114, 6.364, 7.251], [6.284, 1.548, 8.736], [2.072, 2.208, 8.839], [2.573, 7.153, 5.221], [4.028, 4.717, 8.843], [5.128, 5.672, 8.19], [0.065, 2.626, 10.584], [9.889, 7.64, 9.411], [6.64, 1.864, 7.171], [7.368, 5.939, 6.101], [4.651, 3.001, 12.521], [1.776, 9.309, 10.474], [1.47, 7.858, 14.341], [9.193, 10.382, 13.362], [9.496, 8.738, 6.428], [3.752, 9.564, 5.773], [1.523, 3.654, 6.729], [4.009, 1.532, 12.19], [0.663, 1.687, 9.472], [4.562, 4.259, 10.289], [0.493, 5.216, 5.033], [0.2, 6.519, 12.562], [6.892, 3.44, 6.894], [2.372, 1.653, 12.463], [9.544, 8.254, 7.99], [1.056, 6.641, 5.659], [10.086, 6.123, 9.682], [1.063, 8.927, 11.862], [1.033, 0.112, 9.875], [3.296, 7.754, 7.638], [2.926, 1.389, 6.512], [8.011, 1.134, 6.773], [9.692, 8.857, 13.561], [4.37, 4.496, 11.91], [10.473, 7.84, 5.476], [5.292, 7.533, 5.741], [9.605, 1.288, 6.745], [10.063, 10.273, 6.363], [5.318, 0.446, 9.484], [0.107, 3.94, 6.025], [7.954, 8.522, 5.886], [10.096, 2.412, 5.637], [6.773, 6.358, 11.833], [2.629, 2.116, 19.811], [2.347, 0.305, 18.088], [1.307, 3.783, 21.808], [8.027, 0.282, 23.189], [6.401, 2.174, 18.292], [4.026, 7.288, 21.614], [2.78, 0.284, 23.199], [5.441, 2.034, 22.089], [5.84, 9.505, 16.177], [1.176, 9.076, 18.289], [1.162, 1.931, 18.416], [9.278, 3.787, 21.603], [-0.076, 0.268, 18.013], [9.277, 0.285, 21.607], [4.076, 2.038, 23.565], [2.697, 8.806, 19.553], [4.026, 0.288, 21.611], [0.194, 5.534, 22.089], [6.457, 1.728, 16.234], [5.154, 5.518, 20.043], [7.886, 1.924, 19.661], [9.275, 7.286, 21.604], [1.306, 7.286, 21.809], [7.833, 0.136, 17.661], [9.324, 2.037, 23.563], [6.884, 9.035, 23.613], [6.884, 5.53, 23.618], [6.479, 8.902, 18.054], [5.441, 9.034, 22.091], [7.485, 5.256, 16.091], [2.507, 3.231, 17.568], [1.634, 2.035, 23.624], [9.094, 7.27, 19.444], [9.018, 0.231, 19.5], [-0.086, 2.054, 19.985], [1.635, 9.035, 23.624], [7.915, 9.061, 19.64], [2.779, 7.285, 23.201], [6.556, 0.284, 21.798], [4.026, 3.792, 21.614], [1.306, 0.285, 21.811], [-0.03, 9.077, 19.972], [0.194, 2.034, 22.093], [5.154, 2.045, 19.956], [6.663, 5.576, 17.834], [2.812, 5.581, 19.123], [9.326, 9.031, 23.564], [8.03, 7.281, 23.19], [9.123, 3.851, 19.546], [6.883, 2.032, 23.612], [3.746, 0.291, 19.536], [4.005, 7.184, 19.511], [0.193, 9.034, 22.092], [9.056, 4.062, 16.232], [6.556, 3.785, 21.799], [0.471, 3.588, 13.054], [5.209, 9.089, 19.798], [-0.115, 3.701, 17.91], [6.553, 7.282, 21.805], [2.779, 3.784, 23.2], [9.325, 5.532, 23.56], [8.029, 3.782, 23.188], [-0.131, 5.501, 19.967], [0.052, 5.182, 15.663], [4.076, 5.535, 23.575], [7.834, 3.646, 17.916], [1.633, 5.535, 23.62], [3.859, 3.848, 19.49], [0.024, 7.396, 18.034], [7.912, 5.548, 19.47], [4.078, 9.037, 23.57], [5.439, 5.532, 22.096], [4.069, 7.737, 14.222], [1.316, 5.619, 17.448], [2.932, 8.367, 15.345], [9.951, 4.638, 11.287], [4.745, 0.396, 16.09], [4.637, 8.768, 12.428], [5.274, 3.872, 18.046], [4.215, 2.008, 15.53], [2.928, 3.099, 15.834], [5.466, 5.63, 12.462], [8.288, 10.396, 11.99], [7.976, 0.907, 16.018], [5.241, 7.169, 17.933], [9.169, 2.154, 15.795], [1.575, 2.344, 14.956], [2.334, 7.789, 16.916], [2.948, 4.826, 15.603], [1.579, 5.356, 13.925], [-0.085, 0.948, 13.334], [8.116, 0.01, 14.562], [7.75, 7.397, 17.813], [4.956, 0.587, 17.941]]}, "run_times": ["melt and quench of 2 cells with the learned potential PET-MAD, 64 runs (166 atoms): 2,104 to 4,694 s each on 4 vCPUs (AMD EPYC, Intel Xeon).", "r²SCAN relaxation in VASP, 128 runs (166 atoms): 551 to 18,823 s each on 16 vCPUs (AMD EPYC, Intel Xeon).", "HSE06 single point in VASP, 4 runs (166 atoms): 1,430 to 2,333 s each on 16 vCPUs (AMD EPYC, Intel Xeon)."]}